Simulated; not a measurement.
{"formula": "CuWO4", "space_group": "P-1", "property": "relaxed structure and ground state", "method": {"name": "revPBE+D3", "program": "dft", "in_general": "The crystal is relaxed with density functional theory in a plane-wave PAW code, using revPBE+D3, with spin. That is revPBE, a GGA functional, with the D3(BJ) correction for dispersion forces. DFT starts from a learned potential's guess (PET-MAD or PET-OMat) where that lies near the starting structure, and from the starting structure too where the guess goes far. A few collinear magnetic orders are tried wherever a moment survives, and the relaxation keeps the starting symmetry unless such an order lowers it. All this is at 0 K, for perfectly ordered crystals, without zero-point energy, spin–orbit coupling or a Hubbard U."}, "values": {"volume_Å3_per_atom": 11.31, "density_g_per_cm3": 7.62, "formation_energy_eV_per_atom": -1.432, "band_gap_eV": 0.6, "least_direct_gap_eV": 0.68, "magnetic_order": "antiferromagnetic", "net_spin_moment_μB_per_formula_unit": 0.0, "largest_atomic_spin_moment_μB": 0.58}, "structure": {"cell": {"a": 4.726, "b": 4.903, "c": 5.925, "alpha": 87.82, "beta": 82.17, "gamma": 87.04}, "sites": [["Cu", "2i", 0.004, 0.25, 0.3421], ["W", "2i", 0.4801, 0.2534, 0.8287], ["O", "2i", 0.2341, 0.9057, 0.3807], ["O", "2i", 0.2522, 0.4283, 0.6485], ["O", "2i", 0.2812, 0.9474, 0.9114], ["O", "2i", 0.2842, 0.4305, 0.119]], "relaxed_in": "revPBE+D3", "starting_structure": "a measured one from the Crystallography Open Database", "before_relaxation": {"space_group": "P-1", "cell": {"a": 4.71, "b": 4.885, "c": 5.845, "alpha": 88.35, "beta": 82.8, "gamma": 87.49}, "sites": [["Cu", "2i", 0.0065, 0.2445, 0.3392], ["W", "2i", 0.4775, 0.2553, 0.8271], ["O", "2i", 0.2365, 0.9015, 0.3802], ["O", "2i", 0.2527, 0.4255, 0.6433], ["O", "2i", 0.2825, 0.9465, 0.909], ["O", "2i", 0.2845, 0.4271, 0.1222]]}}, "measured": ["Measured at an unlisted temperature: a = 4.710 Å, b = 4.885 Å, c = 5.845 Å, α = 88.35°, β = 82.80° and γ = 87.49° (Schofield et al., Acta Crystallographica B, 1997; COD 2101692). The relaxed volume is 1.9% larger. In the measured cell, the relaxed fractional coordinates put every atom within 0.04 Å of its measured place."], "notes_on_the_results": {"notes": ["Relaxed CuWO₄: space group P-1, 12 atoms in the primitive cell, 11.31 Å³ per atom, 7.62 g/cm³", "Neighbours: Cu has 6 O (4 at 1.94 to 2.01 and 2 at 2.41 to 2.50 Å) [CuO₆ octahedron, uneven bonds, angles 80 to 100°]. W has 6 O at 1.78 to 2.20 Å [WO₆ octahedron, uneven bonds, angles 74 to 102°]. O1 has 1 W at 1.87 Å and 2 Cu at 1.98 and 2.01 Å. O2 has 1 W at 1.78 Å and 2 Cu at 1.94 and 2.50 Å. O3 has 2 W at 1.83 and 2.20 Å and 1 Cu at 2.41 Å. O4 has 1 Cu at 1.96 Å and 2 W at 2.01 and 2.04 Å. The shortest Cu–Cu distance is 3.03 Å, W–W 3.16 Å and Cu–W 3.46 Å.", "Formation energy: −1.432 eV per atom, from fcc Cu (space group Fm-3m), bcc W (space group Im-3m) and O₂ molecules.", "Magnetism: antiferromagnetic, with no net moment. Spins are opposed in all of the Cu–Cu pairs at 3.03 Å and in none at 3.14 Å. The spins form alternating (1 −1 2) layers, 2.3 Å apart. The moments within atomic spheres, whose radii are about 0.4 of each atom's shortest bond and so grow with it, are Cu ±0.58, O2 ±0.05, O4 ±0.05 μB.", "This is the lowest state found from 17 collinear starts. On the structure relaxed from parallel spins, rougher runs with fewer k-points give the states these energies in meV per Cu, by the share of Cu–Cu pairs that are opposed: this order (all at 3.00 Å, none at 3.14 Å, none at 4.68 Å and all at 4.72 Å), −30; none at 3.00 Å, none at 3.14 Å, none at 4.68 Å and all at 4.72 Å, −27; all at 3.00 Å, all at 3.14 Å, all at 4.68 Å and none at 4.72 Å, −27; none at 3.00 Å, all at 3.14 Å, all at 4.68 Å and none at 4.72 Å, −25; parallel, 0. With each relaxed and with the full k-points, this state lies 33 meV per Cu below parallel spins. The list leaves out further states, from −23 up.", "Band gap (revPBE+D3): 0.60 eV, indirect. The least direct gap is 0.68 eV. That is in the zone of the magnetic cell, which is twice as large as the crystal's primitive cell and folds its bands."]}, "run_times": {"this_calculation": ["revPBE+D3 single point, 7 runs (12 atoms): from 7 s (100 k-points, spin-polarised, light settings) to 16 s (96 k-points, spin-polarised, light settings) on 4 vCPUs, summing to 70 s.", "revPBE+D3 single point, 17 runs (spin-polarised): from 6 s to 32 s (both of those: 24 atoms, 48 k-points, light settings) on 16 vCPUs, summing to 4.0 min.", "revPBE+D3 relaxation, 2 runs (spin-polarised): 18 s (24 atoms, 72 k-points, 7 steps) and 21 s (12 atoms, 144 k-points, 8 steps) on 16 vCPUs.", "revPBE+D3 single point with band energies, 3 runs (24 atoms, 160 k-points, spin-polarised): from 19 s (bands at 15 k-points) to 88 s (bands at 252 k-points) on 16 vCPUs, summing to 2.4 min.", "s-dftd3, D3 dispersion energies at several volumes (12 atoms): 2 s on 4 vCPUs (AMD EPYC).", "Together these used 2.0 vCPU-hours."]}}